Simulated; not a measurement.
{"film": "amorphous SiO₂ with one OH group to six Si", "gas": "N₂", "method": "Plane-wave PAW DFT in VASP 6.6.1, at Γ, in fixed periodic cells with one neutral molecule or atom of the gas. The learned potential PET-MAD-S 1.6, with D3, proposed the sites and paths, and chose the optimiser's steps. Any structure here was then relaxed on r²SCAN+rVV10's own forces, with a cutoff of 400 eV and VASP's standard PAW datasets for most non-metals. Those settings also gave the vibrations, and leave multiple bonds such as N₂'s about 1% too long. Energies are single points at those structures, with more accurate datasets and a cutoff of 600 eV, in r²SCAN+rVV10, rev-vdW-DF2, PBE0-D3(BJ) and r²SCAN. The last lacks long-range dispersion, and any of them may prefer another site or path than the first's. Spin is assumed to be absent. Energies have no zero-point or thermal term, unless they say so.", "cells": "The film is modelled by 5 periodic cells, with no surface, which were chosen from 12 for a low energy and a wide gap. Each was built from chosen groups, with no dangling bond, by Wooten, Winer and Weaire's bond switching on our own rough springs, at a chosen 2.15 g/cm³, so its chemistry is assumed, and a deposited film has more defects. The learned potential PET-MAD-S 1.6 then relaxed each, with or without a brief anneal, and kept whichever of 60 or more local disturbances lowered it, and r²SCAN+rVV10 relaxed it to zero stress. This case tried 5 of them, with their atoms relaxed again in VASP.", "check_against_measurements": "This case has no verdict of its own. r²SCAN+rVV10's medians, with zero-point energy, were compared with measurements by marks that were set beforehand. Plain, melt-quenched amorphous SiO₂ passes, against silica glass. For He, Ne, H₂, O₂, Ar and N₂ the barriers to diffusion are off by 0.11 eV (14%) on average, and the permeabilities, at 200 to 1,000 °C, by a factor of 5. With Kr too, the permeabilities' activation energies are off by 0.16 eV (19%). Ar's barriers are too high, and O₂'s and N₂'s too low. SiO₂ of ordinary density that was built by bond switching is too open: its permeabilities are about 30 times too high, and their activation energies just miss their mark of 25%. A looser set of four barriers to diffusion, whose real films may differ from these cells, is off by 44%, and misses its mark of 35%. He's in amorphous ZrSiO₄ is within 1%, and water's is too low by under 10% in SiO₂ and by about a quarter in porous SiCOH, but H₂'s in hydrogenated carbon is six times too high. Against membranes that probably have pores or defects, with no mark, the activation energies of He and H₂ in SiC:H are six to eight times too high, and in the most methylated SiCOH, He's is about 20% too high and CO₂'s a third of the measured one. So a deposited film may pass a gas far more easily than these cells do.", "known_errors": "These are of the barrier to permeation in r²SCAN+rVV10, with percentages of the values' mean size. A case's cells scatter by 0.42 eV (37%) on average, as a standard deviation, so a median of five is itself rough. In cells of 22 films, nearly all of light elements, eight k-points or single points in a second code (our DFT code) each moved it by under 0.01 eV (under 1%) on average. Relaxing at the final settings moved it by 0.02 eV (1%), mostly through one cell that fell by a fifth. In the learned potential, eight copies of the cell with one molecule lowered it by 0.04 eV (3%) on average, and by up to 0.12 eV, in the 20 that converged. A harder search from another seed gave the same value, to 0.03 eV, in 24 of 28 cells, a lower one in two, a higher one in one, and no path in one. ", "film_alone": {"atoms_in_a_cell": {"Si": 36, "O": 75, "H": 6}, "density_g_per_cm3": 2.19}, "definitions": "A cell's path is the lowest that was found on which the gas can go on without end, in any one direction, through the periodic film. A window is a narrow place between two voids, and a top is a maximum of the energy along a path. The barrier to permeation is the highest top's energy minus the free gas's, and is negative where the whole path lies below that. The barrier to diffusion is that top's energy minus the cell's lowest site's, for a gas that has come to equilibrium among the sites. The gas has to stay whole, with no new covalent bond, though it may bind to a metal's ion, and H₂O, NH₃, HF and H₂ to any cation. Nothing here includes pinholes, cracks, grain boundaries, pores wider than a cell or transport after a reaction, any of which can carry far more in a real film. The potential searched the windows, dropping any hop in which the gas reacts, and it alone shows that a path joins up. DFT converged those of its tops that could be the highest, and their rivals, and then relaxed to both sides of the highest. A ring is a loop of the film's bonds at that top. The gas is followed in straight lines from the top to the minima on both sides, and may cross the smallest ring well before or after the top, which counts only if that ring is still whole. A larger ring is also named if one was found around the gas at the top. A top's lowest vibration is taken for the one along the path, and is left out. The gas's vibrations are harmonic, with the film held. One whose force constant is negative or under 0.05 eV/Å² is listed as soft, and is raised to that wherever it's used. The film's strain energy is that of its atoms as they stand, with the gas taken away, minus the relaxed film's. Two of the film's atoms count as bonded up to 0.33 Å beyond their covalent radii's sum, but not a metal to a metal, Si or Ge, nor two cations that only share an edge. A bond is listed as broken or made only if their distance also changes by more than 0.5 Å.", "cells_with_a_value": 5, "doubts": ["Some of these results are doubtful; see the notes after them."], "methods_with_dispersion_agree_on_that": {"on_the_sign": true, "spread_eV": 0.08, "as_a_percent_of_r²SCAN+rVV10's": 11}, "rough_permeability": {"about": "By transition-state theory at each cell's highest top alone: (kT/h) × (q_top/q_gas) × exp(−E/kT) × L²/(3V) ÷ RT. E is the barrier to permeation with no zero-point energy, L the path's repeat and V the cell's volume. q_top is the partition function of the gas's vibrations there, less the lowest, and q_gas the free ideal gas's in a unit volume, both from the bottoms of their wells. Every method takes r²SCAN+rVV10's vibrations. For a dilute gas, the flux through a film is this times the difference in pressure, divided by the thickness. It leaves out other paths and tops, tunnelling, the film's own motion and any change in the film on heating. It's therefore uncertain by a power of ten at best, and by many where the barrier is high, the film is cold or the cells differ.", "r²SCAN+rVV10's_in_each_cell": {"25 °C": [-40.5, -20.8, -34.7, -22.0, -28.3], "200 °C": [-31.3, -18.6, -27.4, -19.3, -23.3], "400 °C": [-26.5, -17.4, -23.6, -17.9, -20.6]}}, "by_cell": {"cell 1": {"search": "The potential tried 74 windows and relaxed 40 hops among 33 sites, in 39,473 force calls. The path repeats after 11.8 Å. DFT was run at 2 of its 2 tops, and at 2 of rival paths.", "highest_top": {"energy_above_the_free_gas_eV": {"r²SCAN+rVV10": 1.42, "rev-vdW-DF2": 1.54, "PBE0-D3(BJ)": 1.59, "r²SCAN": 1.71}, "r²SCAN+rVV10": {"it_is": "a converged saddle", "zero-point_energy_above_the_free_gas's_eV": 0.06, "gas's_wavenumbers_per_cm": [200, 220, 300, 330, 2470], "gas's_bonds_Å": [1.114], "nearest_contacts_Å": "N···H 2.26, N···O 2.47, N···O 2.57, N···O 2.61, N···O 2.61, N···O 2.64", "gas's_Bader_charge": -0.04, "from_its_centre_to_the_untouched_film's_nearest_atom_Å": 2.06, "film's_largest_move_Å": "H 0.48", "film's_strain_energy_eV": 0.5, "film's_bonds_changed": "none", "gas's_atoms_from_its_centre_Å": "N -0.52 0.19 0.02; N 0.52 -0.19 -0.02", "film's_atoms_within_4_Å_of_that_centre": "H 1.30 1.79 -0.80; O -0.32 -0.38 -2.48; O 0.22 -2.20 1.37; O -0.21 0.15 2.61; O 1.33 1.99 1.24; O 1.44 1.56 -1.73; Si 0.09 1.70 2.26; O -1.18 -2.48 -0.86; Si 0.22 1.13 -2.69; Si -1.44 -1.51 -2.13; O -1.22 2.38 1.63; Si 0.11 -1.44 2.79; O -2.72 -0.57 -1.75; Si -0.30 -3.27 0.26; O -0.93 2.29 -2.57"}}, "barrier_to_diffusion_eV": {"r²SCAN+rVV10": 1.72, "rev-vdW-DF2": 1.82, "PBE0-D3(BJ)": 1.88, "r²SCAN": 1.79}, "the_step_across_that_top_in_r²SCAN+rVV10": {"gas's_move_Å": 6.3, "film's_largest_move_Å": 0.4, "smallest_ring_found_that_the_gas_passes_through": "Si₇O₇", "top_above_the_minima_on_its_two_sides,_at_the_relaxations'_settings_eV": [1.24, 1.74]}}, "cell 2": {"search": "The potential tried 72 windows and relaxed 27 hops among 37 sites, in 25,423 force calls. The path repeats after 11.9 Å. DFT was run at 2 of its 3 tops, and at 3 of rival paths.", "highest_top": {"energy_above_the_free_gas_eV": {"r²SCAN+rVV10": 0.3, "rev-vdW-DF2": 0.45, "PBE0-D3(BJ)": 0.36, "r²SCAN": 0.55}, "r²SCAN+rVV10": {"it_is": "a converged saddle", "zero-point_energy_above_the_free_gas's_eV": 0.04, "gas's_wavenumbers_per_cm": [120, 150, 200, 240, 2480], "gas's_bonds_Å": [1.113], "nearest_contacts_Å": "N···O 2.66, N···O 2.67, N···O 2.79, N···O 2.81, N···O 2.89, N···O 2.98", "gas's_Bader_charge": -0.02, "from_its_centre_to_the_untouched_film's_nearest_atom_Å": 2.33, "film's_largest_move_Å": "O 0.31", "film's_strain_energy_eV": 0.16, "film's_bonds_changed": "none", "gas's_atoms_from_its_centre_Å": "N -0.24 -0.39 -0.32; N 0.24 0.39 0.32", "film's_atoms_within_4_Å_of_that_centre": "O 1.99 0.20 -1.69; O -1.86 1.60 1.43; O -2.72 0.82 -0.87; O 2.82 -0.88 0.61; Si -3.02 0.70 0.70; O -1.41 -2.89 0.11; O 0.38 2.26 -2.31; O -2.93 -0.86 1.12; H -1.37 2.96 0.04; O -0.99 -1.85 2.55; Si 3.10 -0.72 -0.97; O -0.16 0.59 3.27; Si -2.10 -2.21 1.44; Si 1.86 1.60 -2.44; Si 2.36 -2.00 1.69; O 1.57 -1.28 2.89; Si 0.08 -1.00 3.43; O 1.44 -3.12 0.99; Si -1.38 1.61 2.99; O -1.36 3.56 -0.72"}}, "barrier_to_diffusion_eV": {"r²SCAN+rVV10": 0.63, "rev-vdW-DF2": 0.74, "PBE0-D3(BJ)": 0.67, "r²SCAN": 0.64}, "the_step_across_that_top_in_r²SCAN+rVV10": {"gas's_move_Å": 5.6, "film's_largest_move_Å": 1.0, "smallest_ring_found_that_the_gas_passes_through": "Si₁₀O₁₀", "top_above_the_minima_on_its_two_sides,_at_the_relaxations'_settings_eV": [0.37, 0.63]}}, "cell 3": {"search": "The potential tried 73 windows and relaxed 43 hops among 35 sites, in 34,994 force calls. The path repeats after 16.5 Å. DFT was run at 3 of its 7 tops, and at 4 of rival paths.", "highest_top": {"energy_above_the_free_gas_eV": {"r²SCAN+rVV10": 1.11, "rev-vdW-DF2": 1.2, "PBE0-D3(BJ)": 1.2, "r²SCAN": 1.37}, "r²SCAN+rVV10": {"it_is": "a converged saddle", "zero-point_energy_above_the_free_gas's_eV": 0.06, "gas's_wavenumbers_per_cm": [180, 210, 230, 290, 2490], "gas's_bonds_Å": [1.111], "nearest_contacts_Å": "N···O 2.50, N···O 2.52, N···O 2.65, N···O 2.75, N···O 2.86, N···Si 3.00", "gas's_Bader_charge": -0.01, "from_its_centre_to_the_untouched_film's_nearest_atom_Å": 2.01, "film's_largest_move_Å": "H 0.69", "film's_strain_energy_eV": 0.53, "film's_bonds_changed": "none", "gas's_atoms_from_its_centre_Å": "N -0.54 0.02 0.15; N 0.54 -0.02 -0.15"}}, "barrier_to_diffusion_eV": {"r²SCAN+rVV10": 1.37, "rev-vdW-DF2": 1.4, "PBE0-D3(BJ)": 1.42, "r²SCAN": 1.39}, "the_step_across_that_top_in_r²SCAN+rVV10": {"gas's_move_Å": 4.9, "film's_largest_move_Å": 0.5, "smallest_ring_found_that_the_gas_passes_through": "Si₇O₇", "top_above_the_minima_on_its_two_sides,_at_the_relaxations'_settings_eV": [1.25, 0.37]}}, "cell 4": {"search": "The potential tried 71 windows and relaxed 20 hops among 31 sites, in 19,343 force calls. The path repeats after 12.1 Å. DFT was run at 1 of its 3 tops, and at 0 of rival paths.", "highest_top": {"energy_above_the_free_gas_eV": {"r²SCAN+rVV10": 0.38, "rev-vdW-DF2": 0.5, "PBE0-D3(BJ)": 0.44, "r²SCAN": 0.62}, "r²SCAN+rVV10": {"it_is": "the highest of a few structures that were relaxed across the path, as no saddle converged near the proposed one", "zero-point_energy_above_the_free_gas's_eV": 0.04, "gas's_wavenumbers_per_cm": [90, 120, 240, 260, 2490], "gas's_bonds_Å": [1.112], "nearest_contacts_Å": "N···O 2.62, N···O 2.65, N···O 2.71, N···O 2.78, N···O 2.95, N···O 3.09", "gas's_Bader_charge": -0.01, "from_its_centre_to_the_untouched_film's_nearest_atom_Å": 2.31, "film's_largest_move_Å": "O 0.66", "film's_strain_energy_eV": 0.26, "film's_bonds_changed": "none", "gas's_atoms_from_its_centre_Å": "N -0.35 0.40 -0.17; N 0.35 -0.40 0.17"}}, "barrier_to_diffusion_eV": {"r²SCAN+rVV10": 0.68, "rev-vdW-DF2": 0.77, "PBE0-D3(BJ)": 0.73, "r²SCAN": 0.71}, "the_step_across_that_top_in_r²SCAN+rVV10": {"gas's_move_Å": 3.9, "film's_largest_move_Å": 0.7, "smallest_ring_found_that_the_gas_passes_through": "Si₉O₉", "larger_ring_found_around_the_gas_at_the_top": "Si₁₀O₁₀", "top_above_the_minima_on_its_two_sides,_at_the_relaxations'_settings_eV": [0.21, 0.26]}}, "cell 5": {"search": "The potential tried 71 windows and relaxed 20 hops among 25 sites, in 20,896 force calls. The path repeats after 12.0 Å. DFT was run at 1 of its 4 tops, and at 1 of rival paths. It found a dip beside the highest, and so searched on beyond that.", "highest_top": {"r²SCAN+rVV10": {"it_is": "a structure that was relaxed across the path, where the energy was still rising", "zero-point_energy_above_the_free_gas's_eV": 0.04, "gas's_wavenumbers_per_cm": [90, 120, 220, 240, 2500], "gas's_bonds_Å": [1.111], "nearest_contacts_Å": "N···H 2.12, N···H 2.40, N···O 2.70, N···O 2.72, N···O 2.77, N···O 2.87", "gas's_Bader_charge": -0.02, "from_its_centre_to_the_untouched_film's_nearest_atom_Å": 0.96, "film's_largest_move_Å": "H 2.26", "film's_strain_energy_eV": 0.83, "film's_bonds_changed": "none", "gas's_atoms_from_its_centre_Å": "N 0.07 0.55 -0.04; N -0.07 -0.55 0.04", "film's_atoms_within_4_Å_of_that_centre": "H -0.35 2.61 0.25; O 2.08 -0.50 1.68; H -1.75 -2.01 -0.86; O -1.63 1.01 -2.10; O -2.30 -1.41 -1.38; O 0.37 1.30 2.72; Si -1.71 -0.53 -2.60; O -0.21 -0.93 -3.08; O 2.99 -0.94 -0.77; O -1.92 0.10 2.65; Si 1.68 0.39 2.97; Si 3.35 -0.32 0.69; O -0.83 3.45 0.36; Si -1.15 1.38 3.27; O 2.20 0.19 -3.02; O 3.53 1.28 0.54"}}, "the_step_across_that_top_in_r²SCAN+rVV10": {"gas's_move_Å": 2.8, "film's_largest_move_Å": 3.1, "smallest_ring_found_that_the_gas_passes_through": "Si₁₁O₁₁", "top_above_the_minima_on_its_two_sides,_at_the_relaxations'_settings_eV": [0.11, 0.69]}}}, "notes_on_the_results": {"doubts": ["At cell 5's highest top, no saddle was accepted, and the energy was still rising along the proposed direction, so that value could be too low or too high."]}, "run_times": ["r²SCAN+rVV10 relaxation and vibrations of the free gas, in VASP (2 atoms): 443 s on 16 vCPUs (Intel Xeon).", "single points in r²SCAN+rVV10, then rev-vdW-DF2, then r²SCAN, then PBE0-D3(BJ), in VASP, 16 runs (2 to 119 atoms): 156 to 2,078 s each on 16 vCPUs (AMD EPYC, Intel Xeon).", "r²SCAN+rVV10 relaxation of the film alone, in VASP, 9 runs (117 atoms): 204 to 992 s each on 16 vCPUs (AMD EPYC, Intel Xeon).", "the search for sites and paths with the learned potential PET-MAD-S 1.6, 5 runs (119 atoms): 2,811 to 7,415 s each on 16 vCPUs (AMD EPYC).", "r²SCAN+rVV10 relaxation of the gas at a site, in VASP, 20 runs (119 atoms): 236 to 1,793 s each on 16 vCPUs (AMD EPYC, Intel Xeon).", "r²SCAN+rVV10 search for the saddle at a top, in VASP, 20 runs (119 atoms): 383 to 2,547 s each on 16 vCPUs (AMD EPYC, Intel Xeon).", "r²SCAN+rVV10 relaxations from both sides of the highest top, in VASP, 5 runs (119 atoms): 1,103 to 2,013 s each on 16 vCPUs (AMD EPYC, Intel Xeon).", "single points in r²SCAN+rVV10, in VASP, 10 runs (117 atoms): 213 to 536 s each on 16 vCPUs (AMD EPYC, Intel Xeon).", "r²SCAN+rVV10 vibrations of the gas in the held film, in VASP, 10 runs (119 atoms): 737 to 1,120 s each on 16 vCPUs (AMD EPYC, Intel Xeon)."]}